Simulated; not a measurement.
{"formula": "C14H14MnN4O4", "space_group": "Iba2", "property": "effective masses", "method": {"name": "r²SCAN+rVV10 without spin–orbit coupling or phonons, as the bare bands' conductivity masses, averaged over each edge's carriers at 300 K", "program": "The DFT code and BoltzTraP2 26.3.1", "known_error": "We have no test on magnets or on bands as narrow as its electrons' and holes', whose masses depend strongly on the functional, and whose real carriers often hop as small polarons."}, "notes": ["A carrier's mass is the harmonic mean over directions.", "The distance to the next band is the least at one k-point, among the states within 0.1 eV of the edge.", "The moments are held in their order, which a real crystal may have lost at 300 K. Another order, even of nearly the same energy, can halve or double a heavy mass.", "Values are capped at 50 mₑ. A heavier mass is only rough, and the interpolation's noise can make it far too light.", "Coordinates of k are in the reciprocal axes of the conventional cell.", "The remaining notes are on the crystal's structure and ground state.", "Without a U, the gap in r²SCAN+rVV10 of a compound with moments on an open d shell can be several times too narrow.", "r²SCAN+rVV10 can choose the wrong magnetic order, or give one to a crystal that really has none."], "caution": "Some of these results are doubtful; see the notes after them.", "structure": {"cell": {"a": 11.897, "b": 17.452, "c": 6.619}, "sites": [["Mn", "4a", 0, 0, -0.0039], ["C", "8c", 0.0407, 0.2778, 0.0338], ["C", "8c", 0.0566, 0.356, 0.032], ["C", "8c", 0.0961, 0.1465, 0.1162], ["C", "8c", 0.1214, 0.2285, 0.1164], ["C", "8c", 0.1543, 0.3883, 0.1158], ["C", "8c", 0.2206, 0.2601, 0.1937], ["C", "8c", 0.2371, 0.3386, 0.1936], ["O", "8c", 0.0199, 0.1196, 0.0045], ["O", "8c", 0.119, 0.0244, 0.2509], ["N", "8c", 0.1552, 0.0991, 0.2339], ["N", "8c", 0.1675, 0.4663, 0.1271], ["H", "8c", 0.0357, 0.2534, 0.4726], ["H", "8c", -0.0073, 0.3932, 0.9683], ["H", "8c", 0.1294, 0.503, 0.5173], ["H", "8c", 0.1974, 0.1194, 0.3558], ["H", "8c", 0.1848, 0.1375, 0.7507], ["H", "8c", 0.2127, 0.2765, 0.7501], ["H", "8c", 0.2461, 0.4853, 0.1645]], "relaxed_in": "r²SCAN+rVV10", "starting_structure": "a measured one from the Crystallography Open Database"}, "values": {"electron_mass_mₑ": 5.5, "electron_masses_by_direction_mₑ": {"along b": 3.5, "along a": 5.8, "along c": 11}, "electron_density_of_states_mass_mₑ": 5.7, "effective_density_of_conduction_states_at_300_K_per_cm3": 3.4e+20, "conduction_bottom_at": "near k = (0, 0, 0.5)", "distance_to_the_next_conduction_band_of_its_spin_eV": 0.03, "hole_mass_mₑ": "over 50", "hole_masses_by_direction_mₑ": {"along c": 20, "along b": "over 50", "along a": "over 50"}, "hole_density_of_states_mass_mₑ": 15, "effective_density_of_valence_states_at_300_K_per_cm3": 1.5e+21, "valence_top_at": "zone-boundary point k = (0.5, 0, 0.5)", "distance_to_the_next_valence_band_of_its_spin_eV": 0.23}, "ground_state": {"method": "r²SCAN+rVV10", "program": "dft", "energy_above_hull_meV_per_atom": 244, "magnetic_order": "antiferromagnetic"}, "notes_on_the_results": {"notes": ["The valence band comes within 0.02 eV of its top at a point near k = (0, 0, 0.5) too.", "Holes, whose edge lies at the zone-boundary point k = (0.5, 0, 0.5): 20.5 mₑ along c, 2300 along b and 4000 along a, with a harmonic mean of 61. Their band comes within 0.02 eV of that edge at a point near k = (0, 0, 0.5), where the gap counts as direct. Their density-of-states mass, with all bands and valleys, is 15.2 mₑ. At the edge's own wavevector, the next band of its spin lies 0.37 eV lower. Among the states within 0.1 eV of the edge, that vertical distance falls to about 0.23 eV.", "The gap of these bands, 2.06 eV, is well under HSE06's, 3.57, so their edges may be other states than the real ones, or have other shapes.", "The remaining notes are on the crystal's structure and ground state.", "Its volume ends 6% smaller than in the measured structure from which it began. The calculation leaves out thermal and zero-point expansion."]}, "run_times": {"this_property": ["r²SCAN+rVV10 single point with band energies, 6 runs (74 atoms, 72 k-points, spin-polarised): from 62 s (bands at 2 k-points) to 9.6 min (bands at 320 k-points) on 16 vCPUs (AMD EPYC), summing to 32 min.", "BoltzTraP2, band interpolation and Boltzmann transport (74 atoms, 16 bands, 317 irreducible k-points): 5 s on 4 vCPUs (AMD EPYC).", "Together these used 8.5 vCPU-hours."]}}